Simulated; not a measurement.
{"material": "amorphous La₀.₉Mg₀.₁O₁.₄₅ on GaN", "family": "amorphous insulators on GaN and silicon carbide", "design": {"channel": "GaN", "host": "La", "guest": "Mg", "share": 0.1, "nitrogen": 0}, "what": "one periodic stack of amorphous La₀.₉Mg₀.₁O₁.₄₅ and GaN(0001), with two interfaces", "formula": "Ga120La36Mg4H18N120O67", "method": "Quenched from the melt with the learned potential PET-MAD, and partly relaxed in r²SCAN with the channel's inner planes held. The barriers use this stack's line-up, HSE06 edges for the channel, and dielectric-dependent PBE0 edges for the vibrating glass. The channel is two mirrored halves, whose backs are capped with hydrogen and face each other across a gap.", "check_against_measurements": {"summary": "Barriers for holes were compared with 18 photoemission values from three groups, mostly of simple oxides on GaN. A change of insulator within one group's values was 0.63 eV off, against 1.03 eV for predicting no change, but among the metal oxides alone it was hardly better than predicting no change. Barriers for electrons failed the same check (1.6 eV off, no better than no change), and oxynitrides, the interface's own dipole and the other properties are unchecked.", "properties": {"barrier for holes": {"bar": "missed, with an error in a change of 0.63 eV, where 0.5 was allowed and predicting no change gives 1.03", "least_change_taken_as_resolved": "0.65 eV"}}, "failed": {"barrier for electrons": "an error in a change of 1.63 eV, against a bar of 0.50 and 1.60 for predicting no change"}}, "known_limit": "Against 12 measured cases on GaN and SiC, ten of this method's conduction edges were within about 0.8 eV, as often high as low. MgO's was about 3 eV too low, and that of an oxide of Al and Ti 1.5 eV too high. So a change in the barrier for electrons between insulators was no better than predicting none.", "caveats": ["By our own rule, a cell is partly crystallised if its cations' strongest Bragg peak is over half a perfect crystal's. Glassy ones have 0.15 to 0.4 of it, and some lie between.", "The hybrid's gaps of these glasses can miss those of real films by about 2 eV either way. Silica's is 9.9 eV against a measured 8.9 (Afanas'ev and Stesmans, 2000), and MgO's barriers on GaN are 2.3 eV for holes and 0.1 for electrons, against a measured 1.2 and 2.8 (Supardan and colleagues, 2019)."], "against_photoemission": "This very pair wasn't compared. In the check's La₂O₃ on GaN, the barrier for holes is 0.97 eV below one group's measured value. This design may miss by another amount.", "quench_ps": 13.8, "partly_crystallised": false, "strongest_bragg_peak_of_the_cations": 0.288, "barriers_ev": {"electrons": 1.418, "holes": 0.589}, "r2scan_gap_at_one_k_point_ev": 2.367, "largest_force_left_ev_angstrom": 0.069, "structure_from_learned_potential": {"lattice_angstrom": [[9.567, 5.524, 0.0], [-9.567, 5.524, 0.0], [0.0, 0.0, 48.198]], "sites_fractional": [["Ga", 0.0007, 0.4999, 0.5722], ["Ga", 0.1753, 0.8316, 0.5838], ["Ga", 0.006, 0.0072, 0.5857], ["Ga", 0.166, 0.3473, 0.5818], ["Ga", 0.3348, 0.664, 0.5724], ["Ga", 0.3374, 0.1666, 0.5826], ["Ga", 0.5016, 0.5001, 0.5829], ["Ga", 0.6739, 0.8331, 0.5841], ["Ga", 0.5014, 0.999, 0.5845], ["Ga", 0.6705, 0.3366, 0.5837], ["Ga", 0.8459, 0.676, 0.5856], ["Ga", 0.8294, 0.1615, 0.5809], ["N", 0.1686, 0.6662, 0.5665], ["N", 0.337, 0.9987, 0.5692], ["N", 0.1701, 0.1764, 0.5708], ["N", 0.3384, 0.4999, 0.5667], ["N", 0.5036, 0.8333, 0.5695], ["N", 0.5038, 0.3352, 0.5693], ["N", 0.6729, 0.6662, 0.5703], ["N", 0.8372, 0.9982, 0.5692], ["N", 0.6642, 0.1661, 0.5693], ["N", 0.8358, 0.5056, 0.569], ["N", 0.0105, 0.8409, 0.5707], ["N", 0.9955, 0.3305, 0.5668], ["Ga", 0.167, 0.6692, 0.5256], ["Ga", 0.3342, 0.0002, 0.5288], ["Ga", 0.1667, 0.1667, 0.5294], ["Ga", 0.3343, 0.4973, 0.5265], ["Ga", 0.5042, 0.8371, 0.5278], ["Ga", 0.5001, 0.3332, 0.5288], ["Ga", 0.6677, 0.6667, 0.5294], ["Ga", 0.8346, 0.9991, 0.5287], ["Ga", 0.6658, 0.1668, 0.5287], ["Ga", 0.8298, 0.5008, 0.5276], ["Ga", 0.0011, 0.8348, 0.5296], ["Ga", 0.9994, 0.3303, 0.5264], ["N", 0.0, 0.5, 0.515], ["N", 0.1667, 0.8333, 0.515], ["N", 0.0, 0.0, 0.515], ["N", 0.1667, 0.3333, 0.515], ["N", 0.3333, 0.6667, 0.515], ["N", 0.3333, 0.1667, 0.515], ["N", 0.5, 0.5, 0.515], ["N", 0.6667, 0.8333, 0.515], ["N", 0.5, 0.0, 0.515], ["N", 0.6667, 0.3333, 0.515], ["N", 0.8333, 0.6667, 0.515], ["N", 0.8333, 0.1667, 0.515], ["Ga", 0.0, 0.5, 0.4744], ["Ga", 0.1667, 0.8333, 0.4744], ["Ga", 0.0, 0.0, 0.4744], ["Ga", 0.1667, 0.3333, 0.4744], ["Ga", 0.3333, 0.6667, 0.4744], ["Ga", 0.3333, 0.1667, 0.4744], ["Ga", 0.5, 0.5, 0.4744], ["Ga", 0.6667, 0.8333, 0.4744], ["Ga", 0.5, 0.0, 0.4744], ["Ga", 0.6667, 0.3333, 0.4744], ["Ga", 0.8333, 0.6667, 0.4744], ["Ga", 0.8333, 0.1667, 0.4744], ["N", 0.1667, 0.6667, 0.4611], ["N", 0.3333, 1.0, 0.4611], ["N", 0.1667, 0.1667, 0.4611], ["N", 0.3333, 0.5, 0.4611], ["N", 0.5, 0.8333, 0.4611], ["N", 0.5, 0.3333, 0.4611], ["N", 0.6667, 0.6667, 0.4611], ["N", 0.8333, 1.0, 0.4611], ["N", 0.6667, 0.1667, 0.4611], ["N", 0.8333, 0.5, 0.4611], ["N", 0.0, 0.8333, 0.4611], ["N", 1.0, 0.3333, 0.4611], ["Ga", 0.1667, 0.6667, 0.4205], ["Ga", 0.3333, 1.0, 0.4205], ["Ga", 0.1667, 0.1667, 0.4205], ["Ga", 0.3333, 0.5, 0.4205], ["Ga", 0.5, 0.8333, 0.4205], ["Ga", 0.5, 0.3333, 0.4205], ["Ga", 0.6667, 0.6667, 0.4205], ["Ga", 0.8333, 1.0, 0.4205], ["Ga", 0.6667, 0.1667, 0.4205], ["Ga", 0.8333, 0.5, 0.4205], ["Ga", 0.0, 0.8333, 0.4205], ["Ga", 1.0, 0.3333, 0.4205], ["N", 0.0, 0.5, 0.4072], ["N", 0.1667, 0.8333, 0.4072], ["N", 0.0, 0.0, 0.4072], ["N", 0.1667, 0.3333, 0.4072], ["N", 0.3333, 0.6667, 0.4072], ["N", 0.3333, 0.1667, 0.4072], ["N", 0.5, 0.5, 0.4072], ["N", 0.6667, 0.8333, 0.4072], ["N", 0.5, 0.0, 0.4072], ["N", 0.6667, 0.3333, 0.4072], ["N", 0.8333, 0.6667, 0.4072], ["N", 0.8333, 0.1667, 0.4072], ["Ga", 0.0, 0.5, 0.3666], ["Ga", 0.1667, 0.8333, 0.3666], ["Ga", 0.0, 0.0, 0.3666], ["Ga", 0.1667, 0.3333, 0.3666], ["Ga", 0.3333, 0.6667, 0.3666], ["Ga", 0.3333, 0.1667, 0.3666], ["Ga", 0.5, 0.5, 0.3666], ["Ga", 0.6667, 0.8333, 0.3666], ["Ga", 0.5, 0.0, 0.3666], ["Ga", 0.6667, 0.3333, 0.3666], ["Ga", 0.8333, 0.6667, 0.3666], ["Ga", 0.8333, 0.1667, 0.3666], ["N", 0.1667, 0.6667, 0.3533], ["N", 0.3333, 1.0, 0.3533], ["N", 0.1667, 0.1667, 0.3533], ["N", 0.3333, 0.5, 0.3533], ["N", 0.5, 0.8333, 0.3533], ["N", 0.5, 0.3333, 0.3533], ["N", 0.6667, 0.6667, 0.3533], ["N", 0.8333, 1.0, 0.3533], ["N", 0.6667, 0.1667, 0.3533], ["N", 0.8333, 0.5, 0.3533], ["N", 0.0, 0.8333, 0.3533], ["N", 1.0, 0.3333, 0.3533], ["H", 0.3333, 1.0, 0.3321], ["H", 0.1667, 0.1667, 0.3321], ["H", 0.3333, 0.5, 0.3321], ["H", 0.5, 0.8333, 0.3321], ["H", 0.6667, 0.6667, 0.3321], ["H", 0.6667, 0.1667, 0.3321], ["H", 0.8333, 0.5, 0.3321], ["H", 0.0, 0.8333, 0.3321], ["H", 1.0, 0.3333, 0.3321], ["Ga", 0.0059, 0.5048, 0.0008], ["Ga", 0.1643, 0.8342, 0.0091], ["Ga", 0.015, 0.002, 0.0013], ["Ga", 0.1573, 0.3281, 0.0015], ["Ga", 0.3369, 0.6702, 0.9983], ["Ga", 0.311, 0.1517, 0.0023], ["Ga", 0.4904, 0.4933, 0.998], ["Ga", 0.6723, 0.829, 0.9985], ["Ga", 0.4927, 0.9995, 0.9998], ["Ga", 0.6598, 0.327, 0.0015], ["Ga", 0.8309, 0.6581, 0.9978], ["Ga", 0.8272, 0.1631, 0.9949], ["N", 0.1726, 0.6704, 0.0145], ["N", 0.3312, 0.9993, 0.0159], ["N", 0.1623, 0.1705, 0.017], ["N", 0.3272, 0.4995, 0.0124], ["N", 0.5048, 0.8355, 0.0118], ["N", 0.4863, 0.3237, 0.0121], ["N", 0.6636, 0.6579, 0.0121], ["N", 0.8405, 0.0007, 0.0102], ["N", 0.663, 0.1603, 0.0128], ["N", 0.8322, 0.4958, 0.0131], ["N", 0.9922, 0.826, 0.014], ["N", 0.9906, 0.3301, 0.0124], ["Ga", 0.1678, 0.6649, 0.0552], ["Ga", 0.3359, 0.002, 0.056], ["Ga", 0.1663, 0.1676, 0.056], ["Ga", 0.333, 0.5001, 0.0533], ["Ga", 0.5009, 0.8336, 0.053], ["Ga", 0.4983, 0.333, 0.0535], ["Ga", 0.6661, 0.6653, 0.053], ["Ga", 0.8339, 0.0012, 0.0525], ["Ga", 0.6673, 0.1657, 0.0533], ["Ga", 0.8334, 0.4999, 0.0537], ["Ga", 0.9962, 0.8321, 0.0551], ["Ga", 0.9975, 0.3317, 0.0533], ["N", 0.0, 0.5, 0.0672], ["N", 0.1667, 0.8333, 0.0672], ["N", 0.0, 0.0, 0.0672], ["N", 0.1667, 0.3333, 0.0672], ["N", 0.3333, 0.6667, 0.0672], ["N", 0.3333, 0.1667, 0.0672], ["N", 0.5, 0.5, 0.0672], ["N", 0.6667, 0.8333, 0.0672], ["N", 0.5, 0.0, 0.0672], ["N", 0.6667, 0.3333, 0.0672], ["N", 0.8333, 0.6667, 0.0672], ["N", 0.8333, 0.1667, 0.0672], ["Ga", 0.0, 0.5, 0.1078], ["Ga", 0.1667, 0.8333, 0.1078], ["Ga", 0.0, 0.0, 0.1078], ["Ga", 0.1667, 0.3333, 0.1078], ["Ga", 0.3333, 0.6667, 0.1078], ["Ga", 0.3333, 0.1667, 0.1078], ["Ga", 0.5, 0.5, 0.1078], ["Ga", 0.6667, 0.8333, 0.1078], ["Ga", 0.5, 0.0, 0.1078], ["Ga", 0.6667, 0.3333, 0.1078], ["Ga", 0.8333, 0.6667, 0.1078], ["Ga", 0.8333, 0.1667, 0.1078], ["N", 0.1667, 0.6667, 0.1211], ["N", 0.3333, 1.0, 0.1211], ["N", 0.1667, 0.1667, 0.1211], ["N", 0.3333, 0.5, 0.1211], ["N", 0.5, 0.8333, 0.1211], ["N", 0.5, 0.3333, 0.1211], ["N", 0.6667, 0.6667, 0.1211], ["N", 0.8333, 1.0, 0.1211], ["N", 0.6667, 0.1667, 0.1211], ["N", 0.8333, 0.5, 0.1211], ["N", 0.0, 0.8333, 0.1211], ["N", 1.0, 0.3333, 0.1211], ["Ga", 0.1667, 0.6667, 0.1617], ["Ga", 0.3333, 1.0, 0.1617], ["Ga", 0.1667, 0.1667, 0.1617], ["Ga", 0.3333, 0.5, 0.1617], ["Ga", 0.5, 0.8333, 0.1617], ["Ga", 0.5, 0.3333, 0.1617], ["Ga", 0.6667, 0.6667, 0.1617], ["Ga", 0.8333, 1.0, 0.1617], ["Ga", 0.6667, 0.1667, 0.1617], ["Ga", 0.8333, 0.5, 0.1617], ["Ga", 0.0, 0.8333, 0.1617], ["Ga", 1.0, 0.3333, 0.1617], ["N", 0.0, 0.5, 0.1749], ["N", 0.1667, 0.8333, 0.1749], ["N", 0.0, 0.0, 0.1749], ["N", 0.1667, 0.3333, 0.1749], ["N", 0.3333, 0.6667, 0.1749], ["N", 0.3333, 0.1667, 0.1749], ["N", 0.5, 0.5, 0.1749], ["N", 0.6667, 0.8333, 0.1749], ["N", 0.5, 0.0, 0.1749], ["N", 0.6667, 0.3333, 0.1749], ["N", 0.8333, 0.6667, 0.1749], ["N", 0.8333, 0.1667, 0.1749], ["Ga", 0.0, 0.5, 0.2155], ["Ga", 0.1667, 0.8333, 0.2155], ["Ga", 0.0, 0.0, 0.2155], ["Ga", 0.1667, 0.3333, 0.2155], ["Ga", 0.3333, 0.6667, 0.2155], ["Ga", 0.3333, 0.1667, 0.2155], ["Ga", 0.5, 0.5, 0.2155], ["Ga", 0.6667, 0.8333, 0.2155], ["Ga", 0.5, 0.0, 0.2155], ["Ga", 0.6667, 0.3333, 0.2155], ["Ga", 0.8333, 0.6667, 0.2155], ["Ga", 0.8333, 0.1667, 0.2155], ["N", 0.1667, 0.6667, 0.2288], ["N", 0.3333, 1.0, 0.2288], ["N", 0.1667, 0.1667, 0.2288], ["N", 0.3333, 0.5, 0.2288], ["N", 0.5, 0.8333, 0.2288], ["N", 0.5, 0.3333, 0.2288], ["N", 0.6667, 0.6667, 0.2288], ["N", 0.8333, 1.0, 0.2288], ["N", 0.6667, 0.1667, 0.2288], ["N", 0.8333, 0.5, 0.2288], ["N", 0.0, 0.8333, 0.2288], ["N", 1.0, 0.3333, 0.2288], ["H", 0.3333, 1.0, 0.25], ["H", 0.1667, 0.1667, 0.25], ["H", 0.3333, 0.5, 0.25], ["H", 0.5, 0.8333, 0.25], ["H", 0.6667, 0.6667, 0.25], ["H", 0.6667, 0.1667, 0.25], ["H", 0.8333, 0.5, 0.25], ["H", 0.0, 0.8333, 0.25], ["H", 1.0, 0.3333, 0.25], ["La", 0.0238, 0.4347, 0.7745], ["Mg", 0.4887, 0.0962, 0.7594], ["O", 0.8433, 0.2879, 0.868], ["O", 0.6665, 0.8289, 0.6219], ["O", 0.9358, 0.1915, 0.7872], ["La", 0.0829, 0.3086, 0.7055], ["O", 0.7653, 0.5915, 0.8572], ["O", 0.0518, 0.5509, 0.9639], ["O", 0.8768, 0.7398, 0.805], ["La", 0.8319, 0.0285, 0.6534], ["O", 0.0081, 0.0796, 0.9114], ["O", 0.935, 0.9464, 0.8549], ["O", 0.134, 0.9851, 0.7784], ["Mg", 0.855, 0.5724, 0.8235], ["La", 0.5354, 0.1716, 0.6488], ["O", 0.0188, 0.0222, 0.6244], ["O", 0.0592, 0.8207, 0.6933], ["O", 0.5486, 0.6096, 0.8085], ["O", 0.3526, 0.9249, 0.7846], ["Mg", 0.1304, 0.1305, 0.9434], ["O", 0.4163, 0.2992, 0.8561], ["O", 0.5157, 0.5016, 0.7403], ["O", 0.1992, 0.7955, 0.6199], ["La", 0.9497, 0.385, 0.6401], ["O", 0.5426, 0.1295, 0.8399], ["O", 0.7961, 0.1541, 0.9566], ["O", 0.6486, 0.409, 0.9121], ["O", 0.3412, 0.1536, 0.6203], ["La", 0.3113, 0.3738, 0.7677], ["La", 0.1804, 0.7742, 0.9377], ["La", 0.0517, 0.9716, 0.7281], ["La", 0.853, 0.1501, 0.9095], ["O", 0.2217, 0.2467, 0.8127], ["La", 0.3477, 0.4639, 0.8345], ["O", 0.4728, 0.4978, 0.6208], ["La", 0.4793, 0.812, 0.7954], ["O", 0.9166, 0.0483, 0.7053], ["O", 0.5722, 0.7886, 0.7534], ["La", 0.7658, 0.3434, 0.7065], ["O", 0.5664, 0.0843, 0.905], ["La", 0.0539, 0.4906, 0.872], ["O", 0.3296, 0.4134, 0.6856], ["La", 0.6965, 0.6767, 0.7701], ["O", 0.2189, 0.5049, 0.7363], ["O", 0.4313, 0.2374, 0.7691], ["La", 0.1945, 0.1427, 0.8793], ["O", 0.6286, 0.069, 0.7785], ["La", 0.2531, 0.4571, 0.935], ["O", 0.0374, 0.2485, 0.6599], ["La", 0.5436, 0.8876, 0.9378], ["La", 0.9787, 0.018, 0.8043], ["O", 0.8407, 0.1727, 0.6182], ["O", 0.8401, 0.4058, 0.807], ["O", 0.7545, 0.2058, 0.6704], ["O", 0.1664, 0.0301, 0.9729], ["La", 0.4697, 0.1947, 0.9345], ["La", 0.7555, 0.1697, 0.8186], ["La", 0.8551, 0.4378, 0.9387], ["La", 0.4504, 0.6369, 0.7111], ["O", 0.3414, 0.6872, 0.9599], ["O", 0.8672, 0.908, 0.7588], ["La", 0.3608, 0.1367, 0.8117], ["La", 0.6692, 0.586, 0.6486], ["O", 0.133, 0.2829, 0.9645], ["O", 0.048, 0.6545, 0.8402], ["Mg", 0.4156, 0.6803, 0.8837], ["O", 0.6925, 0.3555, 0.6214], ["O", 0.3361, 0.7666, 0.9064], ["O", 0.8516, 0.651, 0.9598], ["La", 0.1288, 0.9132, 0.6479], ["O", 0.7196, 0.9242, 0.8142], ["O", 0.5973, 0.7426, 0.8999], ["O", 0.8707, 0.6876, 0.6233], ["O", 0.5536, 0.1613, 0.7219], ["O", 0.6482, 0.3245, 0.9641], ["O", 0.2693, 0.4849, 0.8797], ["La", 0.6628, 0.6243, 0.9333], ["O", 0.2965, 0.2527, 0.9205], ["La", 0.2584, 0.2972, 0.6431], ["O", 0.0191, 0.3743, 0.9151], ["La", 0.4192, 0.2754, 0.7108], ["O", 0.0111, 0.631, 0.9049], ["O", 0.4711, 0.4903, 0.9598], ["La", 0.6419, 0.3477, 0.8674], ["O", 0.1672, 0.4264, 0.6158], ["O", 0.1939, 0.2129, 0.7334], ["O", 0.3404, 0.7396, 0.6829], ["O", 0.8997, 0.2901, 0.736], ["La", 0.1408, 0.6773, 0.7095], ["La", 0.0144, 0.7957, 0.8703], ["O", 0.6133, 0.3914, 0.6789], ["La", 0.7699, 0.0437, 0.7461], ["O", 0.9987, 0.4786, 0.6855], ["La", 0.6971, 0.7697, 0.8474], ["O", 0.506, 0.978, 0.6227], ["O", 0.6771, 0.8149, 0.9604], ["O", 0.224, 0.9597, 0.9026], ["O", 0.0377, 0.6439, 0.7545], ["O", 0.4363, 0.9908, 0.9626], ["O", 0.2152, 0.9645, 0.8445], ["La", 0.4372, 0.7512, 0.6408], ["O", 0.4531, 0.7689, 0.8478], ["La", 0.118, 0.7864, 0.7933], ["La", 0.3994, 0.9471, 0.8701], ["O", 0.2971, 0.1219, 0.6748], ["O", 0.2454, 0.5282, 0.7993], ["O", 0.5934, 0.7254, 0.6728]]}, "structure_after_r2scan": {"lattice_angstrom": [[9.567, 5.524, 0.0], [-9.567, 5.524, 0.0], [0.0, 0.0, 48.198]], "sites_fractional": [["Ga", 0.0034, 0.5028, 0.5728], ["Ga", 0.1747, 0.8336, 0.5838], ["Ga", 0.0012, 0.0067, 0.5861], ["Ga", 0.17, 0.3533, 0.5799], ["Ga", 0.316, 0.6436, 0.5803], ["Ga", 0.3362, 0.1685, 0.5828], ["Ga", 0.5046, 0.5017, 0.5821], ["Ga", 0.6669, 0.8315, 0.5843], ["Ga", 0.4996, 0.9999, 0.5846], ["Ga", 0.6705, 0.3351, 0.5827], ["Ga", 0.8437, 0.6752, 0.5852], ["Ga", 0.8292, 0.163, 0.5813], ["N", 0.168, 0.6699, 0.5664], ["N", 0.3362, 0.0019, 0.5692], ["N", 0.1675, 0.1768, 0.5712], ["N", 0.3431, 0.4994, 0.5655], ["N", 0.4906, 0.8241, 0.5716], ["N", 0.504, 0.3347, 0.5691], ["N", 0.6736, 0.6685, 0.5699], ["N", 0.8334, 0.9979, 0.5694], ["N", 0.6638, 0.1645, 0.5687], ["N", 0.8363, 0.5053, 0.5688], ["N", 0.0093, 0.8424, 0.5708], ["N", 0.9961, 0.3315, 0.5667], ["Ga", 0.1692, 0.6701, 0.5265], ["Ga", 0.3343, 0.0004, 0.529], ["Ga", 0.1664, 0.1672, 0.5295], ["Ga", 0.3354, 0.5001, 0.5265], ["Ga", 0.4994, 0.8328, 0.5297], ["Ga", 0.5, 0.3335, 0.5288], ["Ga", 0.6678, 0.6672, 0.5293], ["Ga", 0.8337, 0.9988, 0.5291], ["Ga", 0.6654, 0.166, 0.5287], ["Ga", 0.8308, 0.5011, 0.5278], ["Ga", 0.0013, 0.835, 0.5299], ["Ga", 0.9991, 0.3307, 0.5265], ["N", 0.0, 0.5, 0.515], ["N", 0.1667, 0.8333, 0.515], ["N", 0.0, 0.0, 0.515], ["N", 0.1667, 0.3333, 0.515], ["N", 0.3333, 0.6667, 0.515], ["N", 0.3333, 0.1667, 0.515], ["N", 0.5, 0.5, 0.515], ["N", 0.6667, 0.8333, 0.515], ["N", 0.5, 0.0, 0.515], ["N", 0.6667, 0.3333, 0.515], ["N", 0.8333, 0.6667, 0.515], ["N", 0.8333, 0.1667, 0.515], ["Ga", 0.0, 0.5, 0.4744], ["Ga", 0.1667, 0.8333, 0.4744], ["Ga", 0.0, 0.0, 0.4744], ["Ga", 0.1667, 0.3333, 0.4744], ["Ga", 0.3333, 0.6667, 0.4744], ["Ga", 0.3333, 0.1667, 0.4744], ["Ga", 0.5, 0.5, 0.4744], ["Ga", 0.6667, 0.8333, 0.4744], ["Ga", 0.5, 0.0, 0.4744], ["Ga", 0.6667, 0.3333, 0.4744], ["Ga", 0.8333, 0.6667, 0.4744], ["Ga", 0.8333, 0.1667, 0.4744], ["N", 0.1667, 0.6667, 0.4611], ["N", 0.3333, 1.0, 0.4611], ["N", 0.1667, 0.1667, 0.4611], ["N", 0.3333, 0.5, 0.4611], ["N", 0.5, 0.8333, 0.4611], ["N", 0.5, 0.3333, 0.4611], ["N", 0.6667, 0.6667, 0.4611], ["N", 0.8333, 1.0, 0.4611], ["N", 0.6667, 0.1667, 0.4611], ["N", 0.8333, 0.5, 0.4611], ["N", 0.0, 0.8333, 0.4611], ["N", 1.0, 0.3333, 0.4611], ["Ga", 0.1667, 0.6667, 0.4205], ["Ga", 0.3333, 1.0, 0.4205], ["Ga", 0.1667, 0.1667, 0.4205], ["Ga", 0.3333, 0.5, 0.4205], ["Ga", 0.5, 0.8333, 0.4205], ["Ga", 0.5, 0.3333, 0.4205], ["Ga", 0.6667, 0.6667, 0.4205], ["Ga", 0.8333, 1.0, 0.4205], ["Ga", 0.6667, 0.1667, 0.4205], ["Ga", 0.8333, 0.5, 0.4205], ["Ga", 0.0, 0.8333, 0.4205], ["Ga", 1.0, 0.3333, 0.4205], ["N", 0.0, 0.5, 0.4072], ["N", 0.1667, 0.8333, 0.4072], ["N", 0.0, 0.0, 0.4072], ["N", 0.1667, 0.3333, 0.4072], ["N", 0.3333, 0.6667, 0.4072], ["N", 0.3333, 0.1667, 0.4072], ["N", 0.5, 0.5, 0.4072], ["N", 0.6667, 0.8333, 0.4072], ["N", 0.5, 0.0, 0.4072], ["N", 0.6667, 0.3333, 0.4072], ["N", 0.8333, 0.6667, 0.4072], ["N", 0.8333, 0.1667, 0.4072], ["Ga", 0.0, 0.5, 0.3666], ["Ga", 0.1667, 0.8333, 0.3666], ["Ga", 0.0, 0.0, 0.3666], ["Ga", 0.1667, 0.3333, 0.3666], ["Ga", 0.3333, 0.6667, 0.3666], ["Ga", 0.3333, 0.1667, 0.3666], ["Ga", 0.5, 0.5, 0.3666], ["Ga", 0.6667, 0.8333, 0.3666], ["Ga", 0.5, 0.0, 0.3666], ["Ga", 0.6667, 0.3333, 0.3666], ["Ga", 0.8333, 0.6667, 0.3666], ["Ga", 0.8333, 0.1667, 0.3666], ["N", 0.1667, 0.6667, 0.3533], ["N", 0.3333, 1.0, 0.3533], ["N", 0.1667, 0.1667, 0.3533], ["N", 0.3333, 0.5, 0.3533], ["N", 0.5, 0.8333, 0.3533], ["N", 0.5, 0.3333, 0.3533], ["N", 0.6667, 0.6667, 0.3533], ["N", 0.8333, 1.0, 0.3533], ["N", 0.6667, 0.1667, 0.3533], ["N", 0.8333, 0.5, 0.3533], ["N", 0.0, 0.8333, 0.3533], ["N", 1.0, 0.3333, 0.3533], ["H", 0.3333, 1.0, 0.3321], ["H", 0.1667, 0.1667, 0.3321], ["H", 0.3333, 0.5, 0.3321], ["H", 0.5, 0.8333, 0.3321], ["H", 0.6667, 0.6667, 0.3321], ["H", 0.6667, 0.1667, 0.3321], ["H", 0.8333, 0.5, 0.3321], ["H", 0.0, 0.8333, 0.3321], ["H", 1.0, 0.3333, 0.3321], ["Ga", 0.0073, 0.506, 0.0007], ["Ga", 0.165, 0.8341, 0.0092], ["Ga", 0.0166, 0.0043, 0.0004], ["Ga", 0.1591, 0.3292, 0.0009], ["Ga", 0.3392, 0.6729, 0.9983], ["Ga", 0.3118, 0.1526, 0.0017], ["Ga", 0.4922, 0.4958, 0.9977], ["Ga", 0.6734, 0.831, 0.9985], ["Ga", 0.4938, 0.0021, 0.9996], ["Ga", 0.6619, 0.3287, 0.0009], ["Ga", 0.8312, 0.6603, 0.998], ["Ga", 0.8287, 0.1638, 0.9941], ["N", 0.1739, 0.6714, 0.0149], ["N", 0.3314, 0.0007, 0.0158], ["N", 0.1635, 0.1713, 0.0167], ["N", 0.3286, 0.5011, 0.0124], ["N", 0.5065, 0.8385, 0.0121], ["N", 0.488, 0.3251, 0.0118], ["N", 0.6644, 0.6599, 0.0124], ["N", 0.8422, 0.0024, 0.0103], ["N", 0.665, 0.1622, 0.0127], ["N", 0.8335, 0.4977, 0.0132], ["N", 0.9943, 0.8288, 0.0139], ["N", 0.992, 0.3307, 0.0122], ["Ga", 0.1681, 0.6649, 0.0551], ["Ga", 0.336, 0.0023, 0.0557], ["Ga", 0.1664, 0.1677, 0.0556], ["Ga", 0.333, 0.5002, 0.053], ["Ga", 0.5012, 0.8341, 0.0529], ["Ga", 0.4982, 0.333, 0.053], ["Ga", 0.666, 0.6655, 0.0529], ["Ga", 0.8345, 0.0016, 0.0521], ["Ga", 0.6676, 0.166, 0.053], ["Ga", 0.8334, 0.5, 0.0534], ["Ga", 0.9961, 0.8325, 0.0548], ["Ga", 0.9976, 0.3315, 0.0529], ["N", 0.0, 0.5, 0.0672], ["N", 0.1667, 0.8333, 0.0672], ["N", 0.0, 0.0, 0.0672], ["N", 0.1667, 0.3333, 0.0672], ["N", 0.3333, 0.6667, 0.0672], ["N", 0.3333, 0.1667, 0.0672], ["N", 0.5, 0.5, 0.0672], ["N", 0.6667, 0.8333, 0.0672], ["N", 0.5, 0.0, 0.0672], ["N", 0.6667, 0.3333, 0.0672], ["N", 0.8333, 0.6667, 0.0672], ["N", 0.8333, 0.1667, 0.0672], ["Ga", 0.0, 0.5, 0.1078], ["Ga", 0.1667, 0.8333, 0.1078], ["Ga", 0.0, 0.0, 0.1078], ["Ga", 0.1667, 0.3333, 0.1078], ["Ga", 0.3333, 0.6667, 0.1078], ["Ga", 0.3333, 0.1667, 0.1078], ["Ga", 0.5, 0.5, 0.1078], ["Ga", 0.6667, 0.8333, 0.1078], ["Ga", 0.5, 0.0, 0.1078], ["Ga", 0.6667, 0.3333, 0.1078], ["Ga", 0.8333, 0.6667, 0.1078], ["Ga", 0.8333, 0.1667, 0.1078], ["N", 0.1667, 0.6667, 0.1211], ["N", 0.3333, 1.0, 0.1211], ["N", 0.1667, 0.1667, 0.1211], ["N", 0.3333, 0.5, 0.1211], ["N", 0.5, 0.8333, 0.1211], ["N", 0.5, 0.3333, 0.1211], ["N", 0.6667, 0.6667, 0.1211], ["N", 0.8333, 1.0, 0.1211], ["N", 0.6667, 0.1667, 0.1211], ["N", 0.8333, 0.5, 0.1211], ["N", 0.0, 0.8333, 0.1211], ["N", 1.0, 0.3333, 0.1211], ["Ga", 0.1667, 0.6667, 0.1617], ["Ga", 0.3333, 1.0, 0.1617], ["Ga", 0.1667, 0.1667, 0.1617], ["Ga", 0.3333, 0.5, 0.1617], ["Ga", 0.5, 0.8333, 0.1617], ["Ga", 0.5, 0.3333, 0.1617], ["Ga", 0.6667, 0.6667, 0.1617], ["Ga", 0.8333, 1.0, 0.1617], ["Ga", 0.6667, 0.1667, 0.1617], ["Ga", 0.8333, 0.5, 0.1617], ["Ga", 0.0, 0.8333, 0.1617], ["Ga", 1.0, 0.3333, 0.1617], ["N", 0.0, 0.5, 0.1749], ["N", 0.1667, 0.8333, 0.1749], ["N", 0.0, 0.0, 0.1749], ["N", 0.1667, 0.3333, 0.1749], ["N", 0.3333, 0.6667, 0.1749], ["N", 0.3333, 0.1667, 0.1749], ["N", 0.5, 0.5, 0.1749], ["N", 0.6667, 0.8333, 0.1749], ["N", 0.5, 0.0, 0.1749], ["N", 0.6667, 0.3333, 0.1749], ["N", 0.8333, 0.6667, 0.1749], ["N", 0.8333, 0.1667, 0.1749], ["Ga", 0.0, 0.5, 0.2155], ["Ga", 0.1667, 0.8333, 0.2155], ["Ga", 0.0, 0.0, 0.2155], ["Ga", 0.1667, 0.3333, 0.2155], ["Ga", 0.3333, 0.6667, 0.2155], ["Ga", 0.3333, 0.1667, 0.2155], ["Ga", 0.5, 0.5, 0.2155], ["Ga", 0.6667, 0.8333, 0.2155], ["Ga", 0.5, 0.0, 0.2155], ["Ga", 0.6667, 0.3333, 0.2155], ["Ga", 0.8333, 0.6667, 0.2155], ["Ga", 0.8333, 0.1667, 0.2155], ["N", 0.1667, 0.6667, 0.2288], ["N", 0.3333, 1.0, 0.2288], ["N", 0.1667, 0.1667, 0.2288], ["N", 0.3333, 0.5, 0.2288], ["N", 0.5, 0.8333, 0.2288], ["N", 0.5, 0.3333, 0.2288], ["N", 0.6667, 0.6667, 0.2288], ["N", 0.8333, 1.0, 0.2288], ["N", 0.6667, 0.1667, 0.2288], ["N", 0.8333, 0.5, 0.2288], ["N", 0.0, 0.8333, 0.2288], ["N", 1.0, 0.3333, 0.2288], ["H", 0.3333, 1.0, 0.25], ["H", 0.1667, 0.1667, 0.25], ["H", 0.3333, 0.5, 0.25], ["H", 0.5, 0.8333, 0.25], ["H", 0.6667, 0.6667, 0.25], ["H", 0.6667, 0.1667, 0.25], ["H", 0.8333, 0.5, 0.25], ["H", 0.0, 0.8333, 0.25], ["H", 1.0, 0.3333, 0.25], ["La", 0.0319, 0.4739, 0.7739], ["Mg", 0.4963, 0.1373, 0.759], ["O", 0.8544, 0.3188, 0.8685], ["O", 0.6628, 0.8324, 0.622], ["O", 0.9444, 0.232, 0.7868], ["La", 0.0936, 0.3514, 0.7034], ["O", 0.7814, 0.6345, 0.8595], ["O", 0.0557, 0.5558, 0.9644], ["O", 0.8867, 0.7794, 0.8053], ["La", 0.8345, 0.0512, 0.6549], ["O", 0.0227, 0.1004, 0.9089], ["O", 0.9329, 0.9811, 0.8546], ["O", 0.1487, 0.0276, 0.7797], ["Mg", 0.8812, 0.6263, 0.8266], ["La", 0.5384, 0.1984, 0.6497], ["O", 0.0103, 0.0225, 0.6247], ["O", 0.0686, 0.8624, 0.6933], ["O", 0.5622, 0.655, 0.8065], ["O", 0.3629, 0.9652, 0.7848], ["Mg", 0.1429, 0.1411, 0.941], ["O", 0.4413, 0.3559, 0.8531], ["O", 0.5231, 0.5451, 0.7394], ["O", 0.205, 0.8112, 0.6205], ["La", 0.9376, 0.4065, 0.6391], ["O", 0.5477, 0.1576, 0.8408], ["O", 0.7979, 0.1502, 0.956], ["O", 0.6525, 0.4197, 0.9117], ["O", 0.3375, 0.1619, 0.6206], ["La", 0.3199, 0.4123, 0.7673], ["La", 0.1917, 0.7947, 0.9386], ["La", 0.0648, 0.0162, 0.7274], ["La", 0.8643, 0.17, 0.9077], ["O", 0.2243, 0.2838, 0.8149], ["La", 0.36, 0.513, 0.8321], ["O", 0.481, 0.5041, 0.62], ["La", 0.494, 0.856, 0.7955], ["O", 0.9296, 0.0907, 0.7041], ["O", 0.5856, 0.8345, 0.7532], ["La", 0.7708, 0.375, 0.706], ["O", 0.5734, 0.0881, 0.9052], ["La", 0.0618, 0.529, 0.8727], ["O", 0.3513, 0.4658, 0.6828], ["La", 0.7128, 0.7195, 0.7695], ["O", 0.2262, 0.552, 0.7338], ["O", 0.4414, 0.2804, 0.7694], ["La", 0.218, 0.2159, 0.8759], ["O", 0.6416, 0.1204, 0.7781], ["La", 0.253, 0.4722, 0.9355], ["O", 0.0533, 0.2912, 0.6567], ["La", 0.5542, 0.9009, 0.9375], ["La", 0.9896, 0.0586, 0.8053], ["O", 0.8499, 0.188, 0.618], ["O", 0.8681, 0.4581, 0.8111], ["O", 0.7601, 0.2328, 0.6701], ["O", 0.1681, 0.0358, 0.9718], ["La", 0.4746, 0.2023, 0.9332], ["La", 0.7663, 0.2106, 0.819], ["La", 0.8611, 0.4558, 0.9381], ["La", 0.4629, 0.6891, 0.7123], ["O", 0.3478, 0.6953, 0.9603], ["O", 0.8822, 0.9501, 0.7585], ["La", 0.371, 0.176, 0.8123], ["La", 0.6707, 0.6303, 0.6491], ["O", 0.1401, 0.2888, 0.9639], ["O", 0.0747, 0.7177, 0.8439], ["Mg", 0.4184, 0.6936, 0.884], ["O", 0.698, 0.3536, 0.62], ["O", 0.3334, 0.7738, 0.9061], ["O", 0.8496, 0.6577, 0.9602], ["La", 0.144, 0.9446, 0.6478], ["O", 0.7271, 0.9678, 0.8143], ["O", 0.5995, 0.758, 0.9007], ["O", 0.8606, 0.683, 0.6229], ["O", 0.5548, 0.1984, 0.7208], ["O", 0.6544, 0.3271, 0.9636], ["O", 0.2701, 0.4951, 0.8785], ["La", 0.6633, 0.6328, 0.9325], ["O", 0.3107, 0.2761, 0.9192], ["La", 0.273, 0.3276, 0.6436], ["O", 0.0272, 0.3951, 0.9148], ["La", 0.4336, 0.3248, 0.7103], ["O", 0.0128, 0.6578, 0.9061], ["O", 0.4754, 0.4981, 0.9599], ["La", 0.6563, 0.3877, 0.8659], ["O", 0.1976, 0.4983, 0.609], ["O", 0.2061, 0.2599, 0.7322], ["O", 0.3455, 0.7862, 0.6836], ["O", 0.9126, 0.3337, 0.735], ["La", 0.1392, 0.7074, 0.709], ["La", 0.0304, 0.8523, 0.8754], ["O", 0.6237, 0.4271, 0.6774], ["La", 0.7842, 0.0869, 0.7472], ["O", 0.9981, 0.5109, 0.6833], ["La", 0.7067, 0.8034, 0.8471], ["O", 0.5121, 0.0034, 0.6232], ["O", 0.6801, 0.8199, 0.9608], ["O", 0.2432, 0.9782, 0.9072], ["O", 0.0404, 0.683, 0.7541], ["O", 0.4377, 0.9973, 0.9628], ["O", 0.2291, 0.0297, 0.8497], ["La", 0.4346, 0.784, 0.6419], ["O", 0.4557, 0.7846, 0.848], ["La", 0.1268, 0.8249, 0.7928], ["La", 0.4012, 0.968, 0.8708], ["O", 0.2996, 0.1671, 0.6748], ["O", 0.2541, 0.5683, 0.7967], ["O", 0.6143, 0.7892, 0.6746]]}, "definitions": "The barrier for holes is the channel's valence edge less the insulator's, and that for electrons is the insulator's conduction edge less the channel's. By our own rule, the glass's valence edge passes over one filled level for every 20 anions, which in oxides usually puts it 0.2 to 0.7 eV under the highest, and with nitrogen can put it further. Its conduction edge passes over up to as many empty levels that are spread over fewer than ten atoms.", "run_times": ["r²SCAN and HSE06 on the channel's crystal (4 atoms): 11 s on 16 vCPUs (Intel Xeon).", "melt, quench and vibrations of the glass with PET-MAD, 6 runs (93 atoms): 1,306 to 1,490 s each on 4 vCPUs (AMD EPYC, Intel Xeon).", "r²SCAN relaxation of the glass in the DFT code, 6 runs (93 atoms): 139 to 777 s each on 16 vCPUs (AMD EPYC).", "levels of the glass in the DFT code, once with HSE06 and twice with dielectric-dependent PBE0, 6 runs (93 atoms): 249 to 1,548 s each on 16 vCPUs (AMD EPYC, Intel Xeon).", "melt and quench of the insulator on the channel with PET-MAD, 10 runs (275 atoms): 1,322 to 2,074 s each on 16 vCPUs (AMD EPYC).", "r²SCAN relaxation of the stack in the DFT code, 10 runs (365 atoms): 658 to 1,052 s each on 16 vCPUs (AMD EPYC, Intel Xeon)."]}